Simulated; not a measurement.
{"material": "amorphous La₄₉Hf₃₂Al₁₉ oxide", "family": "amorphous high-κ oxides", "design": {"base": "La", "second": "Al", "second_percent": 19, "third": "Hf", "third_percent": 32, "fourth": null, "fourth_percent": 0, "nitrogen": 0}, "nominal_atomic_percent": {"Al": 7.14, "Hf": 12.03, "La": 18.42, "O": 62.41}, "method": "One cell of this glass, which learned potentials quenched from the melt and DFT then relaxed. One cell's values scatter about the glass's. Springs kept the hot anions from pairing. So fast a quench leaves more disorder than a real glass has, and the composition may really crystallise or unmix. VASP then calculated the cells in r²SCAN+rVV10 at one k-point, without spin. A cell counts as relaxed if no force is over 0.15 eV/Å. A learned potential proposes how the ions follow a strain or a field, and directions in which it slides are pinned. That can leave one cell's modulus a fifth too high. The moduli are Voigt's averages, an upper bound. Neighbours are counted within 1.32 times the cation's usual distance to its three nearest anions, and their means are over the cations. The mean bond length averages each kind of bond's median. The formation energy is from the elements' crystals and molecules, whose runs had their own cutoff and k-meshes, with no correction. The electrons' responses are plain r²SCAN's. The spectrum is of independent electrons on a finer mesh, with the empty bands raised by HSE06's shift. Tauc's line is fitted where α is 30,000 to 200,000 per cm, and no gap is given where it ends well below the cells' lowest transitions. The index is at 633 nm, from ε∞ in a finite field, with that spectrum's dispersion.", "check_against_measurements": {"summary": "Against measurements on dense films and bulk glasses of oxides and oxynitrides, this method's mean error, and its root-mean-square error in a change, were: density 1% low and 5% (45 cases); Young's modulus 18% low and 21% (29 cases); index 1% high and 3% (34 cases); dielectric constant κ 3% low and 37% (76 cases); Tauc gap 13% low and 23% (31 cases, and 1 with no value). Over amorphous materials of all sorts, they were 1% high and 2% for 50 bond lengths, and 1% high and 13% for 53 coordination numbers. No formation energy or thermal conductivity was compared.", "properties": {"density": {"bar": "met", "least_change_taken_as_resolved": "12%"}, "Young's modulus": {"bar": "missed, with an error in a change of 21% (23% among films), against a bar of 11% and 64% for predicting no change", "least_change_taken_as_resolved": "26%"}, "refractive index": {"bar": "missed, with an error in a change of 4.1% among films, against a bar of 3.5% and 19% for predicting no change", "least_change_taken_as_resolved": "7%"}, "dielectric constant κ": {"bar": "missed, with an error in a change of 37% (45% among films), against a bar of 15% and 90% for predicting no change", "least_change_taken_as_resolved": "57%"}, "Tauc gap": {"bar": "missed, with an error in a change of 23%, against a bar of 9% and 39% for predicting no change", "least_change_taken_as_resolved": "26%"}, "mean bond length": {"bar": "missed, with an error in a change of 2.7% among films, against a bar of 2% and 22% for predicting no change", "least_change_taken_as_resolved": "4%"}, "mean coordination number": {"bar": "missed, with an error in a change of 13% (15% among films), against a bar of 10% and 69% for predicting no change", "least_change_taken_as_resolved": "17%"}}}, "known_limit": "In the comparison with measurements, five of nine films with much La or Zr had a calculated κ of 1.6 to 1.8 times the measured one, though two of LaLuO₃ had a third too little. So a rise in κ that comes from adding either may not be real.", "atoms_in_the_cell": {"Al": 7, "Hf": 12, "La": 19, "O": 63}, "density_g_per_cm3": 6.681, "youngs_modulus_gpa": 81.43, "mean_coordination": 6.026, "mean_bond_length_angstrom": 2.26, "formation_energy_ev_per_atom": -3.651, "static_dielectric_constant": 20.362, "refractive_index": 1.997, "tauc_gap_ev": 5.384, "bulk_modulus_gpa": 82.704, "shear_modulus_gpa": 30.478, "electronic_dielectric_constant": 3.881, "hse06_gap_between_levels_at_gamma_ev": 5.104, "failures": [], "structure_from_the_learned_potential": {"cubic_cell_side_angstrom": 11.437, "positions_angstrom": {"Al": [[1.831, 0.009, 5.07], [0.075, 1.668, 0.943], [11.402, 6.155, 8.582], [3.808, 1.936, 6.176], [0.857, 8.798, 7.527], [2.345, 6.072, 6.738], [7.253, 6.571, 2.412]], "Hf": [[0.315, 4.442, 0.035], [2.877, 1.709, 11.046], [0.088, 0.558, 7.899], [10.15, 7.786, 1.257], [3.54, 11.408, 8.185], [4.666, 5.968, 4.481], [3.117, 5.834, 10.14], [5.756, 0.094, 11.269], [6.968, 9.907, 3.423], [4.299, 1.022, 2.837], [10.234, 4.313, 6.572], [1.716, 3.408, 8.358]], "La": [[8.682, 10.024, 6.625], [3.934, 9.175, 5.345], [10.042, 4.706, 3.07], [5.104, 3.974, 0.988], [11.348, 7.499, 4.913], [4.591, 8.742, 1.042], [9.945, 1.429, 4.863], [6.706, 3.174, 4.569], [5.506, 8.137, 8.8], [8.764, 9.937, 10.376], [2.064, 6.751, 2.194], [7.416, 6.491, 6.191], [1.289, 9.734, 10.54], [8.038, 5.688, 10.309], [0.874, 10.443, 2.398], [9.093, 2.266, 9.557], [8.44, 1.166, 1.736], [5.415, 3.973, 8.42], [2.012, 3.577, 3.905]], "O": [[3.444, 7.783, 10.319], [10.81, 9.038, 6.609], [6.705, 6.161, 8.326], [7.573, 0.598, 10.578], [4.464, 2.239, 4.606], [0.214, 3.349, 1.8], [3.933, 7.612, 3.465], [3.937, 4.848, 2.909], [9.558, 0.669, 7.263], [9.69, 5.834, 5.339], [8.57, 3.316, 6.263], [0.416, 0.514, 5.893], [4.372, 11.098, 1.335], [3.251, 5.523, 8.111], [1.895, 1.352, 8.676], [10.793, 10.867, 9.353], [10.762, 9.549, 0.462], [6.001, 2.071, 2.396], [5.673, 4.615, 6.009], [9.982, 1.486, 0.079], [5.22, 10.703, 3.887], [8.987, 6.852, 2.629], [10.819, 0.839, 2.504], [3.193, 3.429, 9.748], [1.719, 9.784, 4.576], [7.056, 10.75, 1.487], [3.273, 2.309, 1.548], [2.517, 3.068, 6.541], [11.2, 2.759, 7.98], [8.295, 11.316, 4.061], [6.995, 5.452, 1.094], [4.987, 1.95, 11.018], [8.743, 7.781, 11.265], [5.864, 9.598, 10.65], [0.992, 2.643, 10.892], [0.993, 5.13, 9.604], [9.788, 5.587, 8.234], [2.89, 5.461, 5.235], [7.764, 9.039, 8.392], [0.444, 7.806, 8.933], [1.371, 0.408, 0.476], [7.548, 8.764, 5.032], [1.94, 7.783, 6.546], [0.713, 5.635, 3.612], [7.308, 3.578, 9.61], [11.331, 6.287, 0.892], [5.005, 5.412, 10.439], [3.639, 11.326, 10.19], [9.879, 4.273, 10.878], [3.198, 0.251, 6.107], [2.238, 8.918, 1.151], [2.3, 0.878, 3.621], [0.707, 5.412, 7.077], [6.685, 5.668, 3.858], [11.363, 8.328, 2.851], [1.654, 10.292, 8.034], [4.694, 1.622, 7.664], [11.162, 3.441, 4.961], [6.523, 8.171, 2.359], [4.582, 9.845, 7.606], [2.376, 5.224, 0.466], [8.691, 2.875, 3.343], [5.145, 7.328, 6.0]]}}, "structure_relaxed_by_dft": {"cubic_cell_side_angstrom": 11.411, "positions_angstrom": {"Al": [[1.834, 0.001, 5.053], [0.075, 1.667, 0.927], [11.36, 6.147, 8.575], [3.814, 1.933, 6.157], [0.847, 8.794, 7.507], [2.336, 6.059, 6.721], [7.246, 6.552, 2.431]], "Hf": [[0.324, 4.442, 0.046], [2.861, 1.697, 11.004], [0.095, 0.561, 7.874], [10.132, 7.773, 1.261], [3.537, 11.383, 8.155], [4.663, 5.933, 4.504], [3.092, 5.822, 10.119], [5.738, 0.091, 11.212], [6.958, 9.892, 3.405], [4.286, 1.02, 2.815], [10.217, 4.293, 6.572], [1.714, 3.41, 8.337]], "La": [[8.637, 10.02, 6.623], [3.946, 9.15, 5.333], [10.025, 4.699, 3.059], [5.072, 3.959, 0.961], [11.323, 7.481, 4.911], [4.596, 8.741, 1.054], [9.921, 1.44, 4.851], [6.689, 3.166, 4.546], [5.463, 8.087, 8.783], [8.753, 9.892, 10.344], [2.083, 6.746, 2.21], [7.427, 6.501, 6.196], [1.315, 9.689, 10.508], [8.001, 5.672, 10.302], [0.864, 10.429, 2.391], [9.072, 2.265, 9.518], [8.406, 1.182, 1.712], [5.391, 3.963, 8.405], [2.01, 3.551, 3.891]], "O": [[3.392, 7.78, 10.287], [10.773, 9.036, 6.591], [6.695, 6.12, 8.308], [7.558, 0.573, 10.509], [4.467, 2.205, 4.582], [0.226, 3.338, 1.802], [3.953, 7.588, 3.459], [3.971, 4.809, 2.922], [9.533, 0.688, 7.241], [9.671, 5.828, 5.344], [8.558, 3.287, 6.233], [0.414, 0.492, 5.874], [4.363, 11.075, 1.309], [3.233, 5.487, 8.092], [1.903, 1.358, 8.661], [10.767, 10.827, 9.31], [10.746, 9.523, 0.45], [5.989, 2.053, 2.351], [5.621, 4.576, 5.991], [9.951, 1.49, 0.069], [5.194, 10.663, 3.852], [8.977, 6.836, 2.634], [10.78, 0.841, 2.491], [3.178, 3.449, 9.746], [1.741, 9.747, 4.557], [7.047, 10.716, 1.472], [3.258, 2.305, 1.537], [2.513, 3.051, 6.517], [11.173, 2.76, 7.959], [8.259, 11.307, 4.055], [6.976, 5.416, 1.13], [4.964, 1.943, 10.958], [8.707, 7.753, 11.253], [5.847, 9.564, 10.616], [0.976, 2.638, 10.851], [0.991, 5.131, 9.592], [9.754, 5.555, 8.228], [2.862, 5.455, 5.213], [7.746, 8.962, 8.358], [0.423, 7.802, 8.915], [1.367, 0.411, 0.467], [7.526, 8.753, 5.027], [1.937, 7.77, 6.544], [0.712, 5.628, 3.598], [7.275, 3.557, 9.618], [11.325, 6.289, 0.884], [4.999, 5.456, 10.415], [3.624, 11.29, 10.158], [9.856, 4.285, 10.87], [3.188, 0.258, 6.095], [2.235, 8.906, 1.17], [2.286, 0.881, 3.606], [0.701, 5.395, 7.074], [6.695, 5.676, 3.893], [11.295, 8.343, 2.864], [1.66, 10.278, 8.005], [4.713, 1.62, 7.636], [11.152, 3.437, 4.958], [6.522, 8.15, 2.353], [4.575, 9.816, 7.59], [2.393, 5.208, 0.486], [8.666, 2.882, 3.314], [5.108, 7.29, 6.032]]}}, "run_times": ["melt and quench on the learned potential PET-MAD-S 1.6 (with VASP's single points, to correct its pressure), 6 runs (96 to 101 atoms): 6,545 to 8,875 s each on 4 vCPUs (AMD EPYC).", "r²SCAN+rVV10 relaxation in VASP, 6 runs (96 to 101 atoms): 510 to 2,033 s each on 16 vCPUs (AMD EPYC, Intel Xeon).", "r²SCAN response to a field in VASP, 4 runs (101 atoms): 1,564 to 4,032 s each on 16 vCPUs (AMD EPYC, Intel Xeon).", "r²SCAN+rVV10 force constants in VASP, 4 runs (101 atoms): 1,406 to 2,608 s each on 16 vCPUs (AMD EPYC, Intel Xeon).", "r²SCAN+rVV10 elastic constants in VASP, 6 runs (96 to 101 atoms): 2,018 to 4,802 s each on 16 vCPUs (AMD EPYC).", "HSE06 levels in VASP, 4 runs (101 atoms): 333 to 442 s each on 16 vCPUs (AMD EPYC, Intel Xeon).", "r²SCAN optical spectrum in VASP, 4 runs (101 atoms): 1,280 to 1,526 s each on 16 vCPUs (AMD EPYC)."]}